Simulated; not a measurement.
{"material": "amorphous SiO₂/largely crystalline HfO₂ with an oxide layer of 75% Dy and 25% La", "family": "dipole layers between amorphous silica and largely crystalline hafnia", "design": {"dopant": "La", "codopant": "Dy", "share": 75}, "added_cations_1e14_per_cm2": {"Dy": 5.44, "La": 1.81}, "method": "Learned potentials made this structure. NEP89 quenched the two films, and PET-MAD relaxed them, and then, with every mass set to 25 u, melted the middle of the stack at 5000 K, held it at 3200 K for 4.5 ps, cooled it to 1400 K in 9 ps and then to 100 K, and relaxed it. r²SCAN in our DFT code at 500 eV (PAW, Γ point, dipole correction) then relaxed it for up to 12 steps, towards 0.12 eV/Å. Atoms tagged 0 stayed where the potentials put them, and those tagged 2 moved as one body. The undoped stacks' and crystalline oxides' values were calculated beforehand in our DFT code, with the same PAW files. A threshold shift is the vacuum step of a blank, which is the same stack with a layer of HfO₂, less this stack's. The learned potential is poor for open 4f shells, so it melted Y in place of Dy, and only the DFT relaxation tells the two apart. There Dy is trivalent, with its 4f electrons held in the core, so their levels are left out of the gap.", "check_against_measurements": "This method missed its check: for six elements, differences between mean shifts were 0.32 V off, where 0.25 was allowed and predicting no change gives 0.44. That supports a large change's direction, and not its size. The other quantities are unchecked. Measured with Dy alone, in other stacks: about −0.25 V from a 1 nm cap, of which an unknown share reached the interface (Van Elshocht et al., Journal of Vacuum Science and Technology B 27, 209, 2009).", "limits": "There is no silicon channel, gate metal or fixed charge, and the layer was put at the interface by hand. The potentials have no explicit long-range electrostatics. PET-MAD's energies favour large dipoles more than r²SCAN's do, so it probably exaggerates differences between layers. The slab's free faces can set its gap. The melt's height is fixed by an assumed volume for each oxide, which the added thickness mostly repeats.", "note": "This is one small glass. Its step scatters from glass to glass by 0.6 to 1.2 V, depending on the layer, so only the mean of many is a prediction. A state's shares are as our DFT code divides it among the atoms, and another division would give other shares.", "caution": "Some of these results are doubtful; see the notes after them.", "zero_of_the_shifts": "The blank only adds HfO₂ to HfO₂, which should shift nothing, yet its vacuum step lies 0.26 ± 0.05 V from that of the stack with no layer, for an unknown cause. So the zero of these shifts is unsure by about that much, and those from the blank were mostly more negative than the measured ones.", "threshold_shift_of_all_cells_V": {"mean": -0.403, "standard_error": 0.076, "cells": 128, "mean_from_the_stack_with_no_layer": -0.138}, "r2SCAN": {"vacuum_step_hafnia_less_silica_eV": -1.613, "slab_gap_eV": 3.73, "highest_filled_state_shares": {"O": 0.94, "Si": 0.02, "Hf": 0.01, "Dy": 0.01, "La": 0.01}, "lowest_empty_state_shares": {"O": 0.5, "Si": 0.0, "Hf": 0.42, "Dy": 0.06, "La": 0.02}, "threshold_shift_V": 0.559, "largest_force_left_eV_per_angstrom": 0.06, "dopants": {"Dy": {"effective_coordination_number": 5.67, "oxygen_bond_angstrom": 2.276, "share_of_its_oxygens_on_Si": 0.45, "share_of_its_oxygens_on_Hf": 0.65}, "La": {"effective_coordination_number": 4.66, "oxygen_bond_angstrom": 2.384, "share_of_its_oxygens_on_Si": 0.6, "share_of_its_oxygens_on_Hf": 0.4}}, "Si_O_Si_bridges": 41, "oxygens_on_one_Si": 15, "O_O_bonds": 0}, "structure_from_the_learned_potentials": {"cell_angstrom": [10.5, 10.5, 29.0], "elements": "O Si O O O Si Si Si Si O O Si O O Si O O Si O O O Si O O O O O Si Si Si O O O O O Si O Si O Si O O O Si Si O O O Si Si O O Si O Si O O O O O O Si O O Si O O O O O O Si Hf O O Hf O Hf O Hf O O Hf O Hf O O O O O Hf Hf Hf O O Hf O O O Hf O Hf O Hf O O O O Hf Hf Hf Hf O Hf O O O Hf O O O O O Hf O Hf O O O O Hf O O O O Hf O O O O O Hf O O Dy O O O Dy Dy O La O O Dy Dy O O O O La Dy O O", "tags": "00010110100001111010110111100011010001011100000110011110100001100101011122221121112222111111222122112222111122111222211221212211111221112122221111111111111111111111", "positions_angstrom": [[9.705, 2.914, 5.148], [5.353, 4.503, 6.558], [2.316, 9.972, 5.672], [6.236, 3.657, 10.431], [0.91, 6.389, 7.488], [9.491, 7.65, 12.206], [4.133, 8.495, 12.868], [0.956, 6.766, 5.889], [2.15, 4.108, 10.887], [6.154, 0.969, 7.754], [7.594, 1.298, 5.586], [10.492, 2.656, 8.298], [0.578, 3.699, 7.202], [7.304, 8.739, 9.902], [4.927, 2.781, 10.844], [2.764, 8.082, 12.021], [2.007, 9.82, 10.084], [9.18, 1.547, 5.924], [5.224, 10.046, 9.923], [6.654, 5.392, 6.179], [4.587, 2.568, 14.624], [5.978, 2.483, 13.719], [1.204, 1.643, 8.676], [6.714, 1.208, 14.488], [7.916, 9.065, 18.154], [5.424, 2.142, 12.238], [1.662, 5.134, 12.001], [7.882, 5.614, 7.184], [3.874, 9.891, 6.209], [2.011, 6.292, 8.674], [0.706, 4.284, 14.546], [6.448, 6.23, 9.855], [5.508, 2.968, 6.041], [3.707, 3.778, 11.151], [10.183, 0.298, 5.575], [0.75, 9.684, 6.138], [4.953, 0.424, 5.506], [7.707, 7.243, 9.576], [9.308, 1.839, 7.523], [0.319, 3.05, 15.772], [10.27, 0.481, 10.214], [7.098, 3.641, 13.917], [0.666, 5.363, 5.066], [6.073, 1.426, 6.188], [3.725, 6.947, 6.371], [9.153, 5.271, 6.34], [5.13, 4.514, 8.18], [2.054, 4.805, 9.384], [10.352, 2.005, 10.83], [10.303, 4.247, 5.881], [4.221, 5.457, 5.914], [9.833, 3.104, 9.704], [0.955, 0.096, 9.123], [8.565, 8.565, 13.19], [6.327, 4.731, 9.263], [3.804, 10.355, 7.773], [1.307, 2.704, 11.174], [2.442, 7.147, 5.435], [4.506, 8.368, 6.134], [0.769, 9.697, 7.771], [0.193, 8.203, 5.672], [6.305, 9.468, 10.987], [5.461, 8.388, 11.913], [7.91, 7.113, 7.835], [4.909, 0.551, 8.723], [4.024, 7.373, 14.058], [7.689, 4.542, 8.406], [4.456, 1.872, 9.584], [3.37, 6.848, 7.968], [0.24, 8.587, 11.686], [8.828, 6.934, 10.806], [1.661, 8.46, 10.913], [0.872, 6.578, 23.496], [0.864, 2.576, 21.928], [0.872, 5.102, 22.112], [4.37, 1.324, 23.508], [1.956, 2.722, 16.004], [2.86, 10.102, 18.19], [2.621, 5.428, 23.928], [9.713, 4.821, 18.414], [3.14, 5.476, 15.743], [0.798, 9.576, 18.32], [6.119, 3.988, 22.402], [6.122, 0.176, 23.934], [0.868, 1.321, 23.508], [7.868, 10.355, 22.114], [6.039, 1.17, 19.788], [6.161, 6.499, 19.882], [2.688, 9.072, 20.139], [3.012, 9.43, 16.303], [3.762, 3.662, 16.135], [4.345, 2.404, 19.704], [7.87, 6.577, 23.498], [4.366, 7.825, 21.92], [0.87, 10.356, 22.106], [9.508, 0.134, 17.645], [2.618, 2.618, 23.882], [7.865, 2.578, 21.922], [0.994, 3.872, 18.405], [6.14, 10.219, 18.287], [6.122, 7.868, 23.876], [7.869, 1.326, 23.506], [4.371, 10.353, 22.119], [2.62, 3.986, 22.406], [7.852, 3.773, 18.25], [2.693, 1.199, 19.489], [6.343, 6.624, 16.699], [9.617, 2.35, 14.772], [6.12, 9.239, 22.404], [9.619, 9.242, 22.392], [7.749, 2.358, 19.734], [2.488, 5.094, 18.901], [5.973, 9.343, 16.16], [4.37, 6.572, 23.503], [2.614, 7.87, 23.873], [9.612, 2.622, 23.884], [7.866, 7.827, 21.913], [0.966, 7.982, 19.775], [0.667, 6.388, 18.588], [9.621, 5.433, 23.926], [4.369, 5.101, 22.113], [2.736, 3.76, 20.374], [9.62, 7.873, 23.863], [4.414, 7.523, 19.875], [4.366, 2.574, 21.923], [2.618, 9.239, 22.398], [9.62, 8.588, 20.301], [6.16, 9.048, 20.197], [9.507, 3.771, 20.214], [6.014, 3.725, 20.128], [7.791, 7.813, 19.782], [9.621, 0.178, 23.924], [6.12, 5.426, 23.926], [9.066, 9.986, 15.779], [9.339, 1.075, 19.598], [6.302, 5.257, 18.164], [2.615, 0.176, 23.927], [8.308, 6.307, 18.519], [7.869, 5.105, 22.111], [0.872, 7.827, 21.909], [6.117, 2.619, 23.877], [9.618, 3.99, 22.407], [7.561, 1.157, 17.682], [5.822, 3.93, 16.654], [7.764, 2.813, 16.158], [10.369, 1.801, 17.096], [9.43, 1.992, 12.129], [4.028, 9.978, 13.433], [0.76, 2.187, 19.732], [1.871, 6.031, 13.857], [7.142, 0.007, 11.842], [7.871, 8.1, 15.738], [4.2, 6.146, 18.26], [9.69, 4.194, 16.495], [8.531, 0.331, 13.407], [4.316, 7.481, 16.299], [4.504, 0.872, 17.631], [1.549, 7.282, 9.84], [4.476, 8.81, 18.326], [2.608, 6.584, 20.237], [9.425, 4.154, 13.14], [4.524, 0.278, 15.29], [10.092, 6.498, 13.207], [3.774, 3.587, 18.155]]}, "structure_after_r2SCAN": {"cell_angstrom": [10.5, 10.5, 29.0], "elements": "O Si O O O Si Si Si Si O O Si O O Si O O Si O O O Si O O O O O Si Si Si O O O O O Si O Si O Si O O O Si Si O O O Si Si O O Si O Si O O O O O O Si O O Si O O O O O O Si Hf O O Hf O Hf O Hf O O Hf O Hf O O O O O Hf Hf Hf O O Hf O O O Hf O Hf O Hf O O O O Hf Hf Hf Hf O Hf O O O Hf O O O O O Hf O Hf O O O O Hf O O O O Hf O O O O O Hf O O Dy O O O Dy Dy O La O O Dy Dy O O O O La Dy O O", "tags": "00010110100001111010110111100011010001011100000110011110100001100101011122221121112222111111222122112222111122111222211221212211111221112122221111111111111111111111", "positions_angstrom": [[9.705, 2.914, 5.148], [5.353, 4.503, 6.558], [2.316, 9.972, 5.672], [6.204, 3.652, 10.411], [0.91, 6.389, 7.488], [9.43, 7.709, 12.144], [4.089, 8.432, 12.728], [0.956, 6.766, 5.889], [2.114, 4.085, 10.838], [6.154, 0.969, 7.754], [7.594, 1.298, 5.586], [10.492, 2.656, 8.298], [0.578, 3.699, 7.202], [7.258, 8.768, 9.85], [4.857, 2.796, 10.746], [2.766, 7.962, 11.865], [1.997, 9.828, 10.079], [9.18, 1.547, 5.924], [5.169, 10.072, 9.948], [6.654, 5.392, 6.179], [4.342, 2.668, 14.368], [5.776, 2.53, 13.55], [1.204, 1.643, 8.676], [6.5, 1.304, 14.387], [7.592, 9.214, 17.876], [5.297, 2.046, 12.092], [1.51, 5.095, 11.905], [7.882, 5.614, 7.184], [3.874, 9.891, 6.209], [2.011, 6.292, 8.674], [0.48, 4.303, 14.378], [6.445, 6.235, 9.851], [5.508, 2.968, 6.041], [3.686, 3.834, 11.111], [10.183, 0.298, 5.575], [0.75, 9.684, 6.138], [4.953, 0.424, 5.506], [7.677, 7.273, 9.537], [9.308, 1.839, 7.523], [0.061, 3.084, 15.594], [10.245, 0.473, 10.179], [6.876, 3.714, 13.709], [0.666, 5.363, 5.066], [6.073, 1.426, 6.188], [3.725, 6.947, 6.371], [9.153, 5.271, 6.34], [5.13, 4.514, 8.18], [2.047, 4.797, 9.347], [10.372, 1.991, 10.802], [10.303, 4.247, 5.881], [4.221, 5.457, 5.914], [9.851, 3.124, 9.704], [0.95, 0.097, 9.111], [8.502, 8.63, 13.102], [6.324, 4.738, 9.256], [3.804, 10.355, 7.773], [1.354, 2.636, 11.118], [2.442, 7.147, 5.435], [4.506, 8.368, 6.134], [0.769, 9.697, 7.771], [0.193, 8.203, 5.672], [6.28, 9.477, 10.964], [5.482, 8.344, 11.87], [7.91, 7.113, 7.835], [4.909, 0.551, 8.723], [3.954, 7.338, 13.927], [7.689, 4.542, 8.406], [4.395, 1.906, 9.482], [3.37, 6.848, 7.968], [0.238, 8.591, 11.687], [8.803, 6.983, 10.754], [1.624, 8.45, 10.854], [0.53, 6.74, 23.182], [0.522, 2.737, 21.614], [0.53, 5.263, 21.798], [4.028, 1.486, 23.194], [1.702, 2.698, 15.774], [2.532, 10.254, 17.899], [2.28, 5.589, 23.614], [9.389, 4.966, 18.109], [2.786, 5.548, 15.646], [0.479, 9.695, 18.038], [5.778, 4.149, 22.088], [5.78, 0.337, 23.62], [0.527, 1.482, 23.194], [7.526, 10.516, 21.8], [5.696, 1.332, 19.505], [5.842, 6.66, 19.623], [2.35, 9.219, 19.845], [2.687, 9.558, 16.025], [3.472, 3.725, 15.894], [4.002, 2.55, 19.43], [7.529, 6.738, 23.184], [4.025, 7.986, 21.606], [0.528, 10.518, 21.792], [9.196, 0.239, 17.445], [2.277, 2.779, 23.568], [7.524, 2.739, 21.608], [0.677, 4.028, 18.066], [5.811, 10.367, 17.996], [5.781, 8.029, 23.562], [7.528, 1.487, 23.192], [4.029, 10.514, 21.805], [2.278, 4.147, 22.092], [7.542, 3.907, 17.981], [2.366, 1.347, 19.201], [6.05, 6.751, 16.464], [9.36, 2.374, 14.612], [5.778, 9.4, 22.09], [9.277, 9.403, 22.078], [7.421, 2.484, 19.448], [2.161, 5.255, 18.552], [5.63, 9.479, 15.944], [4.029, 6.733, 23.189], [2.272, 8.031, 23.559], [9.271, 2.783, 23.57], [7.524, 7.988, 21.599], [0.63, 8.122, 19.469], [0.321, 6.545, 18.26], [9.279, 5.594, 23.612], [4.028, 5.262, 21.799], [2.379, 3.93, 20.056], [9.279, 8.034, 23.549], [4.08, 7.661, 19.586], [4.025, 2.735, 21.609], [2.277, 9.4, 22.084], [9.287, 8.746, 19.987], [5.828, 9.206, 19.889], [9.201, 3.933, 19.911], [5.677, 3.896, 19.817], [7.46, 7.958, 19.486], [9.28, 0.339, 23.61], [5.779, 5.587, 23.612], [8.81, 10.118, 15.576], [9.011, 1.212, 19.378], [5.993, 5.369, 17.936], [2.274, 0.337, 23.613], [7.989, 6.445, 18.248], [7.528, 5.266, 21.797], [0.531, 7.988, 21.596], [5.775, 2.78, 23.563], [9.276, 4.151, 22.093], [7.262, 1.294, 17.447], [5.509, 4.052, 16.414], [7.468, 2.936, 15.929], [10.114, 1.913, 16.958], [9.417, 2.015, 12.067], [3.895, 9.933, 13.213], [0.435, 2.352, 19.411], [1.639, 6.066, 13.721], [7.086, 0.04, 11.806], [7.534, 8.224, 15.482], [3.925, 6.275, 18.009], [9.372, 4.271, 16.219], [8.441, 0.449, 13.386], [4.042, 7.606, 16.097], [4.178, 1.018, 17.335], [1.45, 7.288, 9.783], [4.131, 8.958, 18.055], [2.259, 6.736, 19.903], [9.212, 4.208, 12.963], [4.2, 0.392, 15.021], [9.961, 6.526, 13.143], [3.454, 3.719, 17.887]]}, "notes_on_the_results": {"known_limit": "Where our DFT code holds a lanthanide's 4f shell in the core, it uses pslibrary's PAW files with an added f projector. That projector was set by agreement with VASP, so a repeat in VASP isn't wholly independent. "}, "run_times": ["melt and quench of 2 cells with the learned potential PET-MAD, 64 runs (164 atoms): 2,496 to 7,906 s each on 4 vCPUs (AMD EPYC, Intel Xeon).", "r²SCAN relaxation in our DFT code, 128 runs (164 atoms): 144 to 1,318 s each on 16 vCPUs (AMD EPYC, Intel Xeon).", "HSE06 single point in our DFT code, 4 runs (164 atoms): 440 to 667 s each on 16 vCPUs (AMD EPYC)."]}